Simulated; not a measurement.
{"film": "amorphous In–Ga oxide (In:Ga = 3:1)", "defect": "two H in an oxygen vacancy", "method": "Plane-wave PAW DFT in VASP 6.6.1, with the potentials In_d, Ga_d_GW, Zn, O and H, at 450 eV, in a periodic amorphous cell of about 72 metal atoms, made self-consistent at the one k-point (¼, ¼, ¼). Each run begins with a rough one in PBEsol, which in a charged cell gives a BRMIX warning, as it starts from neutral atoms. Every run is a single point at a structure that r²SCAN relaxed in our DFT code, in a cell that a learned potential had quenched. A defect's structure is a minimum from a search about one site. It needn't be the lowest there, nor its charge the stable one. The cell has one defect for about 100 O, and a uniform background cancels any charge. Its O are matched to the perfect film's by the least movement, which also names any vacant site, and a distance from the defect is from the nearest of that site and its H. r²SCAN and LAK are meta-GGAs, and HSE06 is a screened hybrid. A shift is a core electron's binding energy, as XPS sees it, less its element's mean in the perfect cell. An initial-state shift has no hole, and is that of the depth of r²SCAN's 1s level, for the metals too. A shift with the hole comes from the cost in total energy of taking an electron from one atom's O 1s, In 3d, Ga 2p or Zn 2p shell and out of the cell, while the valence electrons relax, without spin, and the atoms and the other core electrons are held. That cost less the 1s level's depth is set against its mean over eight O, or two atoms of that metal, drawn at random from the perfect cell, and the difference is added to the initial-state shift. A defect's cell is aligned with the perfect one on the levels of the half of the atoms that lie furthest from the defect. The atoms described are any hydroxyl's O, the nearest metal to any H on metal and, where electrons are trapped, the nearby metal or pair of metals whose spheres gain most s electrons in r²SCAN. Beside an H, those must also match the metals that hold the electrons in our DFT code. If that leaves no O or no metal, the most changed one is added, which is that within 4 Å whose 1s level the defect moves most, up or down. In, Ga and Zn count as bonded to O within 2.65, 2.35 and 2.5 Å, and to H within 2.45, 2.2 and 2.25, and H to O within 1.3.", "film's_making": "The film is modelled by 8 cubic, periodic and stoichiometric cells of 180 atoms, with no surface and no hydrogen of their own. A learned potential cooled each from a melt, at 10 K/ps from 1,900 to 700 K, at no pressure. r²SCAN relaxed the cells to zero pressure, though a cube keeps a shear stress of about 1 GPa, and aged them: it put a vacancy (neutral, and +2) or a proton at each O, or a hydride beside each metal atom, relaxed, undid that and relaxed again, and kept any form that was over 0.04 eV lower with no O–O or metal–metal bond. A wider search can still find lower ones. A sputtered or ALD film isn't made so, and its structure may differ.", "known_errors": "An initial-state shift can have the wrong sign beside a defect: in our first 450 or so defects, r²SCAN's hole added 0.4 to 1.0 eV at a hydroxyl, and took 0.3 to 1.0 eV from a metal with trapped electrons, 0.2 ± 0.1 from a hydride's metal and 0.1 ± 0.2 from an O beside a vacancy. Beside a charged defect that was alone, with no free carriers, the shifts would be roughly 0.2 eV higher for each positive charge and lower for each negative one, which can be 100% of them, and that isn't added. The few drawn atoms leave the zero of the shifts with a hole unsure by about 0.04 eV, or 8% of a shift of 0.5 eV. In five defects' cells, a cutoff of 600 eV or four k-points moved r²SCAN's shifts by at most 0.01 eV, or 2% of their mean size. Between gases, such shifts were within about 5% of those of PySCF with all electrons, though each metal had only two or three gases. No larger cell was tried, and no second code has repeated a film.", "lab_check": "Against hydroxyls' measured O 1s shifts in eight crystalline hydroxides and oxyhydroxides, r²SCAN's were 14% (0.16 eV) off on average, mostly too small, which passes our bar of 25%. LAK's and HSE06's were 12% off. In amorphous InGaZnO₄, ZnGa₂O₄ and ZnAl₂O₄, seven separations of O 1s from a metal's line, less the same in that metal's own oxide, were 92% (0.23 eV) off in r²SCAN, which misses that bar, though the sources themselves scatter by 0.1 to 0.3 eV. The shifts of metal–metal bonds in GaSe and InSe had the right sign and were 33% too small, but are too few for a test. No shift at a vacancy or a hydride was checked.", "series": "XPS shifts: pairs of H in oxygen vacancies in amorphous In–Ga oxide (In:Ga = 3:1)", "cell": {"name": "cell 2, site 76", "atoms_with_no_defect": "In54 Ga18 O108", "side_Å": 13.36, "film's_density_g/cm³": 6.51}, "charge": "+2", "hydrogen_is": "one H on metal and a hydroxyl", "metals_about_the_vacant_site_in_the_perfect_film": "InGa2", "atoms_within_4_Å_of_the_defect_or_described_below,_by_their_numbers_in_this_cell,_xyz_in_Å": "the vacant site: 0.07 -0.45 -0.45; H 179: 0.00 0.00 0.00; H 180: 3.14 1.40 -0.84; O 133: 3.31 1.93 -0.02; Ga 56: 0.36 -0.85 1.32; O 117: 2.65 0.44 -2.13; In 5: 0.68 0.84 -1.53; O 105: 0.08 -0.88 -2.55; O 169: 5.66 0.87 -1.41; Ga 64: -0.99 -2.37 -1.96; In 4: 5.34 2.86 -0.44; O 136: 0.97 2.94 -1.30; In 0: 4.30 -0.89 -1.76; In 20: 3.56 0.84 1.80; O 151: -0.48 -2.52 1.27; O 162: -2.39 -0.99 -1.60; O 95: -0.71 -0.23 2.70; O 100: 0.54 2.31 1.54; O 176: 2.09 -0.75 1.76; Ga 55: -2.40 0.87 -1.26; O 173: 4.39 -0.89 0.40; O 147: -2.45 1.44 0.50; In 22: 1.94 3.62 0.56; O 140: 4.42 3.65 -2.14; In 12: 2.41 3.70 -2.68; O 126: 0.44 -3.37 -1.32; O 170: -1.11 1.67 -2.34; O 149: 5.72 1.64 1.47; Ga 71: 0.56 -3.80 0.50; O 141: 3.47 3.57 2.00; In 35: 2.47 0.35 -4.27; In 17: 0.28 1.45 3.47; O 107: 2.49 2.49 -4.39; In 49: 6.38 -0.17 0.40; O 73: 2.37 -3.43 0.59; In 26: -1.13 -0.37 -4.17; O 128: 2.37 5.25 -0.83", "atoms": [{"line": "O 1s of atom 133", "is": "a hydroxyl's O", "neighbours_(and_how_many_O_each_metal_has)": "In at 2.14 Å (6 O), In at 2.25 Å (6 O), In at 2.27 Å (6 O); H at 0.995 Å", "from_the_defect_Å": 0.99, "in_the_perfect_film": "In at 2.09 Å (6 O), In at 2.21 Å (6 O), In at 2.29 Å (6 O), In at 2.33 Å (6 O)", "moved_from_there_Å": 0.23, "initial-state_shift_in_r²SCAN_eV": 0.83, "of_which_the_change_from_the_perfect_film_eV": 1.11, "shift_with_the_hole_eV": {"r²SCAN": 1.34, "LAK": 1.45, "HSE06": 1.35}}, {"line": "Ga 2p of atom 56", "is": "the nearest metal to an H on metal", "neighbours": "O at 1.79, 1.86 and 1.87 Å; H at 1.61 Å; nearest metal In at 2.99 Å", "from_the_defect_Å": 1.61, "in_the_perfect_film": "O at 1.81, 1.81, 1.87 and 1.88 Å; nearest metal In at 2.98 Å", "moved_from_there_Å": 0.18, "initial-state_shift_in_r²SCAN_eV": 0.2, "of_which_the_change_from_the_perfect_film_eV": 0.57, "shift_with_the_hole_eV": {"r²SCAN": 0.0, "LAK": 0.01, "HSE06": 0.01}}], "other_atoms_within_4_Å": {"columns": "the atom (and its neighbours), its distance from the defect in Å, its initial-state shift in r²SCAN, and the change in that from the perfect film, in eV", "rows": ["O 117 (In3) 1.68 0.17 0.57", "In 5 (4 O and 1 H, was 6 O) 1.79 0.35 0.15", "O 105 (In2Ga) 2.15 -0.62 0.37", "O 169 (In4) 2.63 -0.18 -0.02", "Ga 64 (5 O) 2.66 0.21 0.23", "In 4 (6 O) 2.66 -0.10 -0.16", "O 136 (In4) 2.70 0.16 0.19", "In 0 (6 O) 2.72 0.25 0.16", "In 20 (6 O) 2.74 0.45 0.37", "O 151 (InGa2) 2.74 0.39 0.27", "O 162 (InGa2, was In2Ga2) 2.77 0.51 0.05", "O 95 (In3Ga) 2.80 0.17 -0.05", "O 100 (In3, was In4) 2.83 -0.45 -0.24", "O 176 (In2Ga) 2.83 -0.46 0.14", "Ga 55 (4 O) 2.84 0.06 0.28", "O 173 (In4) 2.88 -0.07 0.03", "O 147 (In2Ga) 2.89 -0.20 0.07", "In 22 (6 O) 2.89 -0.40 0.02", "O 140 (In3) 2.90 -0.72 -0.32", "In 12 (6 O, was 5 O) 3.04 -0.21 -0.15", "O 126 (Ga3) 3.07 0.35 0.04", "O 170 (In2Ga) 3.08 0.03 0.27", "O 149 (In3Ga) 3.47 0.45 0.14", "Ga 71 (4 O) 3.51 0.19 0.11", "O 141 (In3) 3.59 -0.38 0.14", "In 35 (6 O) 3.64 0.23 0.47", "In 17 (5 O) 3.77 -0.15 -0.11", "O 107 (In4) 3.77 0.01 -0.17", "In 49 (5 O, was 6 O) 3.80 -0.35 -0.03", "O 73 (In2Ga) 3.90 -0.14 0.09", "In 26 (5 O, was 7 O) 3.91 -0.01 0.23", "O 128 (In3Ga) 3.94 -0.20 0.03"]}, "initial-state_shifts_in_r²SCAN_of_the_cell's_106_O_other_than_a_hydroxyl's": {"mean_change_from_the_perfect_film_of_the_19_within_4_Å_eV": 0.08, "greatest_eV": {"here": 0.86, "at_the_same_sites_in_the_perfect_film": 0.83}, "number_over_+0.8_eV": {"here": 1, "at_the_same_sites_in_the_perfect_film": 1}}, "rough_addition_to_the_shifts_beside_the_defect_if_it_were_alone,_with_no_background_or_free_carriers,_as_a_point_charge_in_the_film's_calculated_static_permittivity_eV": 0.34, "mean_seconds_for_one_hole_on_16_vCPUs,_with_the_last_two_starting_from_r²SCAN's_orbitals": {"the start in PBEsol": 295, "r²SCAN": 466, "LAK": 698, "HSE06": 2952}, "run_times": ["r²SCAN ground state, with core levels and field gradients, in VASP, 2 runs (180 to 181 atoms): 597 to 739 s each on 16 vCPUs (AMD EPYC).", "single points with a core hole in r²SCAN, then LAK, then HSE06, in VASP, 2 runs (181 atoms): 3,741 to 5,084 s each on 16 vCPUs (AMD EPYC).", "LAK ground state, with core levels and field gradients, in VASP (181 atoms): 964 s on 16 vCPUs (AMD EPYC).", "HSE06 ground state, with core levels and field gradients, in VASP (181 atoms): 3,562 s on 16 vCPUs (AMD EPYC)."]}